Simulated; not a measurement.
{"formula": "EuYSi4N7", "space_group": "P6_3mc", "property": "band gap and magnetic moments under pressure", "method": {"name": "r²SCAN, from cells of slightly less and more volume with the shape and atoms relaxed, at 0 K", "program": "dft", "known_error": "In our tests of r²SCAN on nine mostly stiff crystals without moments, the gap's dE/d ln V was on average 1.0 eV from the measured one and its dE/dP 7 meV per GPa, though a soft crystal's error per GPa can be many times that, and those tests say nothing of a magnet's slopes."}, "notes": ["The remaining notes are on the crystal's structure and ground state.", "r²SCAN can make the volume of a compound of divalent Eu 5% too small.", "r²SCAN puts europium's filled 4f states too high, so the real gap may be much wider than r²SCAN's.", "r²SCAN can choose the wrong magnetic order, or give one to a crystal that really has none."], "caution": "Some of these results are doubtful; see the notes after them.", "structure": {"cell": {"a": 6.009, "c": 9.809}, "sites": [["Eu", "2b", "1/3", "2/3", 0], ["Y", "2b", "1/3", "2/3", 0.3672], ["Si", "2a", 0, 0, 0.4431], ["Si", "6c", 0.1736, 0.8264, 0.6764], ["N", "2a", 0, 0, 0.2526], ["N", "6c", 0.1527, 0.8473, 0.5037], ["N", "6c", 0.4886, 0.5114, 0.7276]], "relaxed_in": "r²SCAN", "starting_structure": "a calculated one from the Materials Project"}, "values": {"gap_slope_with_pressure_meV_per_GPa": null, "gap_slope_with_log_volume_eV": null, "least_direct_gap_slope_with_log_volume_eV": null, "log_moment_slope_with_log_volume": 0.01, "hydrostatic_bulk_modulus_GPa": 185}, "ground_state": {"method": "r²SCAN", "program": "dft", "energy_above_hull_meV_per_atom": 6, "band_gap_eV": 0.97, "magnetic_order": "ferromagnetic", "kind_of_order_is_decided_in_this_method": false}, "notes_on_the_results": {"notes": ["With 2% less and more volume (steps of 0.02 in ln V), and the shape and atoms relaxed, in the same magnetic order, the pressure changes by +3.87 and −3.55 GPa, which is a bulk modulus of 185 GPa. Each 1% of volume changes a by 0.33% and c by 0.33%.", "The r²SCAN gap changes by −43 meV when squeezed and by −47 meV when stretched. Those make no single slope. The squeezed side alone gives a dE/d ln V of 2.15 eV and the stretched side −2.33, and neither counts as a result.", "The least direct gap changes by −43 meV when squeezed and by −47 meV when stretched. Those make no single slope. The squeezed side alone gives a dE/d ln V of 2.15 eV and the stretched side −2.33, and neither counts as a result.", "The integral of the spin density's size, which is 0.55 μB per atom, changes by −0.02% when squeezed and by +0.02% when stretched, so d ln m/d ln V is 0.01. The net moment doesn't change.", "The remaining notes are on the crystal's structure and ground state.", "The magnetic order is undecided, since the lowest states are too close to rank with confidence.", "The gap depends on the order: in r²SCAN and on the same k-points, another state, with opposed spins and no net moment, has a gap that is 0.07 eV wider."]}, "run_times": {"this_property": ["r²SCAN relaxation in a fixed cell, 5 runs (26 atoms, 144 k-points, spin-polarised): from 25 s (2 steps) to 64 s (5 steps) on 16 vCPUs (AMD EPYC), summing to 3.5 min.", "r²SCAN single point with band energies, 3 runs (26 atoms, 144 k-points, bands at 34 k-points, spin-polarised): 33 to 39 s each on 16 vCPUs (AMD EPYC), summing to 1.8 min.", "Together these used 85 vCPU-minutes."]}}